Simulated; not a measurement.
{"formula": "BS2", "space_group": "P2_1/c", "property": "point defect", "of": {"defect": "interstitial H"}, "method": {"name": "r²SCAN+rVV10 supercell at one k-point, searched from several starting structures in PBEsol, corrected for its size, and set against HSE06's band edges", "program": "VASP 6.6.1, with our DFT code for the band edges and the permittivity, and pydefect 0.10.1 for the correction", "known_error": "Hydrogen's levels were 0.07 eV from measured ones on average in eight semiconductors, though in wide gaps it came out deep where a shallow state is also seen; formation energies were 0.5 eV off for Schottky and Frenkel pairs, nearly all in halides, and a like calculation of neutral oxygen vacancies was 0.8 eV off."}, "notes": ["Charges from +1 to −1 were calculated, in a supercell of 72 atoms whose images lie 10.5 Å apart. There, at one mean-value k-point, away from Γ, VASP relaxed eleven defect structures with PBEsol, and then, with r²SCAN+rVV10, the best at each charge that the defect held. A relaxation stops, often at its first step in the second functional, once it is predicted to gain under 4 meV more in the first or 8 meV in the second, and that gain is counted. One that runs out of steps may have up to 50 meV left. The size correction (after Kumagai and Oba) uses a static permittivity of 2.9 to 6.7 by axis.", "H₂ is taken as no richer than at 1000 K and 1 bar, and all else is at 0 K. Steam and hydrogen's other gaseous compounds are counted only as solids at 0 K, so in a crystal that hydrogen reduces easily the true formation energy is higher.", "The remaining notes are on the crystal's structure and ground state.", "The gap in r²SCAN+rVV10 is typically 20 to 30% too narrow, by our tests."], "caution": "Some of these results are doubtful; see the notes after them.", "values": {"host_band_gap_eV": 3.27, "stable_charges": [1, 0, -1], "transition_levels": [{"charges": "+1/0", "above_valence_band_eV": 1.26, "below_conduction_band_eV": 2.01}, {"charges": "0/-1", "above_valence_band_eV": 1.31, "below_conduction_band_eV": 1.96}], "formation_energy_with_fermi_level_at_valence_band_top_eV": {"+1": 0.72, "0": 1.97, "-1": 3.29}, "formation_energy_with_fermi_level_in_mid_gap_eV": 1.65, "growth_for_these_energies": {"favours_the_defect": "most", "chemical_potentials_from_elements_at_0_K_eV": {"H": -0.71}, "in_equilibrium_with": ["H₂ gas at 1000 K and 1 bar"]}, "unpaired_electrons": {"+1": 0, "0": 1, "-1": 0}, "capture_of_a_carrier": {"charge_before": 0, "captures": "electron", "zero_phonon_line_eV": 1.96, "relaxation_energy_eV": 0.22, "mean_phonon_energy_meV": 77, "huang_rhys_factor": null, "classical_barrier_to_nonradiative_capture_eV": 3.42, "emission_peak_if_radiative_eV": 1.74, "emission_width_at_300_K_eV": 0.32}}, "structure": {"cell": {"a": 6.806, "b": 10.544, "c": 7.683, "beta": 117.68}, "sites": [["B", "4e", 0.02, 0.1344, 0.2516], ["B", "4e", 0.1728, 0.6334, 0.7655], ["S", "4e", 0.0832, 0.1977, 0.759], ["S", "4e", 0.2451, 0.5857, 0.2753], ["S", "4e", 0.245, 0.0329, 0.2728], ["S", "4e", 0.3886, 0.7393, 0.7845]], "relaxed_in": "r²SCAN+rVV10", "starting_structure": "a calculated one from the Materials Cloud three-dimensional crystals database, as copied in the data set Massive Atomic Diversity"}, "ground_state": {"method": "r²SCAN+rVV10", "program": "our DFT code", "energy_above_hull_meV_per_atom": 0, "magnetic_order": "none"}, "notes_on_the_results": {"notes": ["Aligned by the mean electrostatic potential, HSE06's valence-band top lies 0.38 eV below r²SCAN+rVV10's, and its conduction-band bottom 0.23 eV above r²SCAN+rVV10's, whose gap is 2.65 eV with the supercell's settings. Unless it is said below, a deep level stays put while those edges move, so its depth changes by that edge's shift.", "At a charge of +1, it has 1 S at 1.36 Å. At a charge of 0, with one unpaired electron and 71% of the atoms' spin on four S and one H, it has 2 B at 1.43 Å. At a charge of −1, it has 2 B at 1.37 Å.", "At a charge of 0 the defect can capture an electron from the conduction-band bottom, which frees 1.96 eV. The atoms then move, by 1.7 amu^½ Å in mass-weighted distance, and give 0.22 eV to phonons, so the emission peaks at 1.74 eV. Of that relaxation, 0.03 eV is the correction for the cell's size, mostly for the ions' polarisation beyond it. The motion and its forces are only those within the cell. By the forces that set off that motion, the phonons' mean energy is 77 meV, and so the Huang–Rhys factor is 2.8. That makes the band 0.31 eV wide at half its height in the cold, and 0.32 eV at 300 K. The two states' parabolas cross 3.4 eV up, which is the classical barrier to capture without light. Any error in HSE06's gap passes into these energies. Stiff modes rule the phonons' mean energy, and far softer ones the atoms' motion, so that Huang–Rhys factor can't be trusted. The electron is taken from its band's edge, though by this method it first traps itself in this crystal, by 0.73 eV, which would lower the zero-phonon line by as much. In our tests in GaN, this method's emission peaks were 0.15 to 0.9 eV too low.", "The charge 0 is stable by only 0.03 eV, which is within this method's error, so it may not be stable at all. Only its likeliest places were calculated, so a lower one may have been missed. Only the nearest neighbours are listed, so longer bonds may be left out. HSE06 often makes so wide a gap too narrow, by a few tenths of an eV or, in the widest, by over 2 eV, so levels may lie further from one edge or both than is given, and one just inside the true gap may be missed. The edges' error also passes into the formation energies of charged states, and of those with a shallow or localised carrier."]}, "run_times": {"this_property": ["Our DFT code, r²SCAN single point (24 atoms, 24 k-points): 14 s on 4 vCPUs (AMD EPYC).", "Our DFT code, r²SCAN single point (24 atoms, 90 k-points): 12 s on 16 vCPUs (AMD EPYC).", "Our DFT code, r²SCAN single point with band energies, 3 runs (24 atoms, 24 k-points): from 9 s (bands at 43 k-points) to 16 s (bands at 73 k-points) on 16 vCPUs (AMD EPYC), summing to 35 s.", "Our DFT code, HSE06 single point with band energies (24 atoms, 24 k-points, bands at 3 k-points): 82 s on 32 vCPUs (AMD EPYC).", "Our DFT code, r²SCAN single point with band energies (24 atoms, 48 k-points, bands at 4 k-points): 9 s on 16 vCPUs (AMD EPYC).", "Our DFT code, r²SCAN DFPT Γ-point phonons, permittivity and Born charges with their ground state (24 atoms, 32 k-points, further k-points of its own for the field's response): 64 s on 16 vCPUs (AMD EPYC).", "pydefect, finite-size charge corrections, 13 runs: 2 to 5 s each on 4 vCPUs (AMD EPYC), summing to 32 s.", "Its runs, timed or not, include those on the perfect crystal, and any on an element, but not those behind its hull of competing phases."]}}